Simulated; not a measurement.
{"series": "Capture at the (+2/+1) level of Li_i in monoclinic HfO₂, alone and with a neighbouring defect", "what_changes": "the neighbour", "about": "These values are gathered from the members' own records, and the series may have further members that aren't given here. A pair of members is compared in the methods that have both. The methods disagree on it if two put it in opposite orders, each by more than any stated margin, and it's otherwise too close to tell if one is within that margin. Signs are counted likewise. A percentage is null where the mean size is within the margin. Agreement between methods doesn't show that they're right.", "quantities": [{"quantity": "the level above the valence band, in eV", "methods_and_checks": ["DFT, in supercells of 120 to 224 sites, with the screened hybrid HSE06, r²SCAN with 1/ε∞ of exact exchange (DD-r²SCAN), the middle-range hybrid HISS and plain r²SCAN. Each has its own band edges and its own curves, along the line between the two charges' minima. A small v is a vacancy. HSE06's levels passed their lab check, missing 55 measured ones, mostly in Si, Ge and GaN, by 0.13 eV on average (10% of the gap), while HISS's and r²SCAN's failed it. HSE06's differences within a host missed by 0.14 eV, nearly their own mean size, its only three in oxides were about 0.4 eV too shallow, and no gate oxide or silicon nitride was checked."], "members": [{"member": "v_Hf–Li_i", "note": "Its own record has further notes. It's outside the gap in r²SCAN.", "HSE06": 0.33, "DD-r²SCAN": 0.75, "HISS": 0.74, "r²SCAN": -0.29}, {"member": "C_O–Li_i", "note": "It lies on site 1 of O's 2 kinds (4 Hf at a mean 2.20 Å in the crystal). +2 is never the stable charge. Its own record has further notes.", "HSE06": 2.53, "DD-r²SCAN": 3.04, "HISS": 3.14, "r²SCAN": 1.81}, {"member": "N_O–Li_i", "note": "It lies on site 2 of O's 2 kinds (3 Hf at a mean 2.08 Å in the crystal). +1 is never the stable charge. Its own record has further notes.", "HSE06": 1.47, "DD-r²SCAN": 1.66, "HISS": 1.91, "r²SCAN": 0.49}, {"member": "S_O–Li_i", "note": "It lies on site 2 of O's 2 kinds (3 Hf at a mean 2.08 Å in the crystal). +2 is never the stable charge. Its own record has further notes. In S_O–Li_i(+2), S has left its site.", "DD-r²SCAN": 1.78, "HISS": 1.83, "r²SCAN": 0.7}, {"member": "Ti_Hf–Li_i", "note": "Its own record has further notes. It's outside the gap in r²SCAN. The search for starts, in HSE06 or r²SCAN, met a state well under its own lowest Ti_Hf–Li_i(+2), at this charge or another, in which the host had rearranged further or another defect had formed. That state wasn't taken as a start.", "HSE06": 0.27, "DD-r²SCAN": 0.74, "HISS": 0.74, "r²SCAN": -0.33}, {"member": "Sr_Hf–Li_i", "note": "Its own record has further notes.", "HSE06": 0.32, "DD-r²SCAN": 0.8, "HISS": 0.85}, {"member": "La_Hf–Li_i", "note": "Its own record has further notes.", "HSE06": 0.26, "DD-r²SCAN": 0.75, "HISS": 0.78}]}, {"quantity": "the mean of the two charges' relaxation energies, in eV", "methods_and_checks": ["DFT, in supercells of 120 to 224 sites, with the screened hybrid HSE06, r²SCAN with 1/ε∞ of exact exchange (DD-r²SCAN), the middle-range hybrid HISS and plain r²SCAN. Each has its own band edges and its own curves, along the line between the two charges' minima. A small v is a vacancy. These missed their lab check: 20 in HSE06, mostly in GaN, were too large by 0.17 eV on average (53% of their mean), as an offset and not a factor, though changes within a host were good to 28%."], "members": [{"member": "v_Hf–Li_i", "note": "Its own record has further notes. HSE06's, DD-r²SCAN's, HISS's and r²SCAN's rest on an extended curve.", "HSE06": 1.42, "DD-r²SCAN": 1.42, "HISS": 1.56}, {"member": "C_O–Li_i", "note": "It lies on site 1 of O's 2 kinds (4 Hf at a mean 2.20 Å in the crystal). +2 is never the stable charge. Its own record has further notes.", "HSE06": 1.17, "DD-r²SCAN": 1.21, "HISS": 1.25}, {"member": "N_O–Li_i", "note": "It lies on site 2 of O's 2 kinds (3 Hf at a mean 2.08 Å in the crystal). +1 is never the stable charge. Its own record has further notes. HSE06's, HISS's and r²SCAN's rest on an extended curve.", "HSE06": 3.28, "DD-r²SCAN": 3.29, "HISS": 3.71, "r²SCAN": 2.82}, {"member": "S_O–Li_i", "note": "It lies on site 2 of O's 2 kinds (3 Hf at a mean 2.08 Å in the crystal). +2 is never the stable charge. Its own record has further notes. In S_O–Li_i(+2), S has left its site.", "HSE06": 1.25, "DD-r²SCAN": 1.29, "HISS": 1.36, "r²SCAN": 1.06}, {"member": "Ti_Hf–Li_i", "note": "Its own record has further notes. HSE06's, DD-r²SCAN's and r²SCAN's rest on an extended curve.", "HSE06": 1.14, "DD-r²SCAN": 1.28, "HISS": 1.37}, {"member": "Sr_Hf–Li_i", "note": "Its own record has further notes. HSE06's and DD-r²SCAN's rest on an extended curve.", "DD-r²SCAN": 1.32, "HISS": 1.43}, {"member": "La_Hf–Li_i", "note": "Its own record has further notes. HSE06's, DD-r²SCAN's and HISS's rest on an extended curve.", "HSE06": 1.16, "DD-r²SCAN": 1.31, "HISS": 1.41}]}, {"quantity": "the classical barrier to capturing an electron, in eV, where the level is in the gap and the curves give one under 2.5", "methods_and_checks": ["DFT, in supercells of 120 to 224 sites, with the screened hybrid HSE06, r²SCAN with 1/ε∞ of exact exchange (DD-r²SCAN), the middle-range hybrid HISS and plain r²SCAN. Each has its own band edges and its own curves, along the line between the two charges' minima. A small v is a vacancy. These missed their lab check: half of 16 in HSE06 were 0.12 to 2.3 eV where the measured activation energy is under 0.09, so a high one doesn't show that the real capture is slow."], "members": [{"member": "v_Hf–Li_i", "note": "Its own record has further notes. DD-r²SCAN's and HISS's rest on an extended curve."}, {"member": "C_O–Li_i", "note": "It lies on site 1 of O's 2 kinds (4 Hf at a mean 2.20 Å in the crystal). +2 is never the stable charge. Its own record has further notes."}, {"member": "N_O–Li_i", "note": "It lies on site 2 of O's 2 kinds (3 Hf at a mean 2.08 Å in the crystal). +1 is never the stable charge. Its own record has further notes. HSE06's, DD-r²SCAN's, HISS's and r²SCAN's rest on an extended curve.", "HSE06": 0.0, "DD-r²SCAN": 0.01, "HISS": 0.01, "r²SCAN": 0.0}, {"member": "S_O–Li_i", "note": "It lies on site 2 of O's 2 kinds (3 Hf at a mean 2.08 Å in the crystal). +2 is never the stable charge. Its own record has further notes. In S_O–Li_i(+2), S has left its site."}, {"member": "Ti_Hf–Li_i", "note": "Its own record has further notes. HSE06's is over 2.5."}, {"member": "Sr_Hf–Li_i", "note": "Its own record has further notes. HSE06's is over 2.5."}, {"member": "La_Hf–Li_i", "note": "Its own record has further notes. HSE06's is over 2.5."}]}, {"quantity": "the classical barrier to capturing a hole, in eV, where the level is in the gap and the curves give one under 2.5", "methods_and_checks": ["DFT, in supercells of 120 to 224 sites, with the screened hybrid HSE06, r²SCAN with 1/ε∞ of exact exchange (DD-r²SCAN), the middle-range hybrid HISS and plain r²SCAN. Each has its own band edges and its own curves, along the line between the two charges' minima. A small v is a vacancy. These missed their lab check: half of 16 in HSE06 were 0.12 to 2.3 eV where the measured activation energy is under 0.09, so a high one doesn't show that the real capture is slow."], "members": [{"member": "v_Hf–Li_i", "note": "Its own record has further notes. HSE06's, DD-r²SCAN's and HISS's rest on an extended curve.", "DD-r²SCAN": 0.05, "HISS": 0.09}, {"member": "C_O–Li_i", "note": "It lies on site 1 of O's 2 kinds (4 Hf at a mean 2.20 Å in the crystal). +2 is never the stable charge. Its own record has further notes."}, {"member": "N_O–Li_i", "note": "It lies on site 2 of O's 2 kinds (3 Hf at a mean 2.08 Å in the crystal). +1 is never the stable charge. Its own record has further notes.", "HSE06": 0.34, "r²SCAN": 0.67}, {"member": "S_O–Li_i", "note": "It lies on site 2 of O's 2 kinds (3 Hf at a mean 2.08 Å in the crystal). +2 is never the stable charge. Its own record has further notes. In S_O–Li_i(+2), S has left its site.", "HSE06": 0.05, "r²SCAN": 0.01}, {"member": "Ti_Hf–Li_i", "note": "Its own record has further notes. DD-r²SCAN's rests on an extended curve.", "DD-r²SCAN": 0.05, "HISS": 0.07}, {"member": "Sr_Hf–Li_i", "note": "Its own record has further notes. HSE06's, DD-r²SCAN's and HISS's rest on an extended curve.", "DD-r²SCAN": 0.04, "HISS": 0.06}, {"member": "La_Hf–Li_i", "note": "Its own record has further notes. HSE06's, DD-r²SCAN's and HISS's rest on an extended curve.", "DD-r²SCAN": 0.05, "HISS": 0.07}]}]}